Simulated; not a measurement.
{"formula": "LiYCu2P2", "space_group": "P-3m1", "property": "electric field gradients and quadrupole couplings", "method": {"name": "r²SCAN", "program": "dft", "known_error": "In our tests on 74 crystals, 83 quadrupole couplings of various elements lay typically 10% from the measured ones, and within 25% four times in five, though small ones can be far off."}, "notes": ["The gradients are for atoms at rest. Vzz is the tensor's principal value of largest size. A coupling is the size of eQVzz/h, for the isotope's tabulated quadrupole moment Q (Stone, IAEA, INDC(NDS)-0833, 2021)."], "caution": "Some of these results are doubtful; see the notes after them.", "values": {"sites": {"Li": {"Vzz_1e21_V_per_m2": 0.03}, "Y": {"Vzz_1e21_V_per_m2": 0.17, "asymmetry": 0.0}, "Cu": {"Vzz_1e21_V_per_m2": 3.62, "asymmetry": 0.0, "Vzz_axis": "along c", "isotope": "63Cu", "quadrupole_coupling_size_MHz": 19.2, "highest_NQR_line_MHz": 9.62}, "P": {"Vzz_1e21_V_per_m2": -0.17, "asymmetry": 0.0}}}, "structure": {"cell": {"a": 3.964, "c": 6.599}, "sites": [["Li", "1a", 0, 0, 0], ["Y", "1b", 0, 0, 0.5], ["Cu", "2d", "1/3", "2/3", 0.1689], ["P", "2d", "1/3", "2/3", 0.7634]], "relaxed_in": "r²SCAN", "starting_structure": "a calculated one from the Materials Project"}, "ground_state": {"method": "r²SCAN", "program": "dft", "energy_above_hull_meV_per_atom": 0, "magnetic_order": "none"}, "notes_on_the_results": {"notes": ["By Löwdin's projections, Cu's d orbitals hold 9.75 electrons, and dxy + dx²−y² − (dxz + dyz)/2 − dz² is −0.04, with z along the axis of Vzz. These counts move charge from anions to cations, so they compare only between sites with like neighbours, and to about 0.03 electron. A positive imbalance makes Vzz more positive, but uneven p orbitals, which aren't counted, often outweigh it.", "At Li, Y and P, a coarser mesh of k-points may change the gradient by up to a quarter, or by 0.04 × 10²¹ V/m² where it is small.", "At Li the asymmetry comes out as 0.00, and 7Li's coupling and highest NQR line as 0.026 and 0.013 MHz. Only Vzz is given as a value, and it shows only that the gradient is near zero, since in a metal so small a one may be mostly the k-mesh's noise."]}, "run_times": {"this_property": ["r²SCAN single point with electric field gradients (6 atoms, 5,616 k-points): 12 s on 16 vCPUs (AMD EPYC).", "r²SCAN single point with electric field gradients (6 atoms, 2,560 k-points): 21 s on 4 vCPUs (AMD EPYC).", "r²SCAN single point (6 atoms, 1,176 k-points): 14 s on 4 vCPUs (AMD EPYC).", "Together these used 5.5 vCPU-minutes."]}}